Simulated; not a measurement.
{"formula": "Cu2HgSnTe1.5S2.5", "space_group": "I-42m", "property": "random alloy", "of": {"alloy": "Cu2HgSn(Te1-xSx)4", "x": 0.625}, "method": {"name": "r²SCAN+rVV10 on a special quasirandom cell of 80 atoms, at 0 K and without the entropy of mixing; the gap is HSE06's without spin–orbit coupling, self-consistent on one k-point, plus what a dense mesh adds in the end members, and with degenerate band edges averaged", "program": "The DFT code, and icet 4.0 for the arrangement", "known_error": "In our tests on 80 compounds of Cu or Ag, HSE06 missed the measured gap by 0.35 eV on average, and was usually too narrow."}, "notes": ["The distances are means over each shared site's 4 nearest atoms."], "structure": {"cell": {"a": 5.794, "c": 11.45}, "sites": [["Cu", "4d", 0, 0.5, 0.25], ["Hg", "2a", 0, 0, 0], ["Sn", "2b", 0, 0, 0.5], [{"Te": 0.375, "S": 0.625}, "8i", 0.2431, 0.2431, 0.358]], "relaxed_in": "r²SCAN+rVV10", "starting_structure": "one between the relaxed Cu2HgSnTe4 and Cu2HgSnS4, both begun in the structure of Cu2HgSnTe4, which is a calculated one from the Materials Project"}, "values": {"band_gap_eV": 0.46, "band_gap_with_spin_orbit_eV": null, "gap_type": "direct", "valence_top_at": "Γ", "conduction_bottom_at": "Γ", "bowing_at_this_x_eV": null, "end_members_gaps_in_this_structure_eV": {"Cu2HgSnS4": 0.71}, "mixing_energy_meV_per_atom": 31.2, "interaction_parameter_eV_per_shared_site": 0.267, "formation_energy_eV_per_atom": -0.272, "density_g_per_cm3": 6.2, "volume_Å3_per_atom": 24.02, "volume_above_vegards_law_percent": -0.1, "mean_nearest_neighbour_distances_Å": {"Cu–Te": 2.58, "Cu–S": 2.3, "Hg–Te": 2.78, "Hg–S": 2.6, "Sn–Te": 2.75, "Sn–S": 2.47}}, "ground_state": {"method": "r²SCAN+rVV10", "program": "dft", "energy_above_hull_meV_per_atom": 72}, "notes_on_the_results": {"notes": ["The gap with spin–orbit coupling has no value, since the coupling was calculated in r²SCAN+rVV10, whose gap is too small here, beside the coupling's strength in these elements, for its change to be carried over safely to HSE06.", "The bowing has no value, since Cu2HgSnTe4 has no gap without exact exchange, and in HSE06 its bands may come closer than the 0.39 eV at the points that were read, or be inverted.", "Among measured and predicted phases the hull is of Cu3SnS4 (I-42m), HgTe (F-43m), SnTe (Fm-3m) and Cu5Sn2Te7 (C2), and lies 41 meV per atom below the end members in this structure, from which the mixing energy is taken.", "The structure is the supercell's average, in Cu2HgSnTe4's symmetry, and the atoms lie up to 0.49 Å from its sites. A learned potential took the relaxation's first steps, and DFT finished it.", "The formation energy is relative to fcc Cu, solid Hg, grey Sn, orthorhombic S₈ and trigonal Te."]}, "run_times": {"this_property": ["r²SCAN+rVV10 single point, 5 runs (8 atoms): from 11 s (147 k-points, light settings) to 56 s (392 k-points) on 4 vCPUs, summing to 2.3 min.", "r²SCAN+rVV10 relaxation (8 atoms, 147 k-points, 5 steps): 12 s on 16 vCPUs (AMD EPYC).", "r²SCAN+rVV10 single point with band energies, 2 runs (8 atoms, 200 k-points): 13 s (bands at 100 k-points) and 22 s (bands at 301 k-points) on 16 vCPUs (AMD EPYC).", "r²SCAN+rVV10 single point with band energies, 4 runs: from 5 s (8 atoms, 10 k-points, bands at 3 k-points) to 2.2 min (80 atoms, 1 k-point, bands at 5 k-points) on 4 vCPUs (Intel Xeon), summing to 3.0 min.", "r²SCAN+rVV10 single point with density of states (8 atoms, 75 k-points, 600-point k-mesh for the density of states): 47 s on 4 vCPUs (Intel Xeon).", "r²SCAN+rVV10+SOC single point with density of states (8 atoms, 75 k-points, 600-point k-mesh for the density of states): 70 s on 16 vCPUs (AMD EPYC).", "r²SCAN+rVV10+SOC single point with band energies (8 atoms, 75 k-points, bands at 8 k-points): 16 s on 16 vCPUs (AMD EPYC).", "r²SCAN+rVV10+SOC single point with band energies, 2 runs (8 atoms, 10 k-points, bands at 3 k-points): 12 to 28 s each on 4 vCPUs (Intel Xeon).", "The learned potential PET-MAD, first guess at the structure, which DFT may not use (8 atoms): 12 s on 4 vCPUs (AMD EPYC).", "r²SCAN+rVV10 single point, 7 runs (8 atoms): from 10 s (200 k-points, light settings) to 21 s (80 k-points) on 4 vCPUs (AMD EPYC), summing to 1.7 min.", "r²SCAN+rVV10 relaxation, 2 runs: 7 s (8 atoms, 245 k-points, 5 steps) and 1.8 min (80 atoms, 2×2×2 k-mesh, 4 steps) on 16 vCPUs (AMD EPYC).", "r²SCAN+rVV10 single point with band energies, 2 runs (8 atoms, 245 k-points): 13 s (bands at 115 k-points) and 22 s (bands at 401 k-points) on 16 vCPUs (AMD EPYC).", "r²SCAN+rVV10 single point with band energies, 2 runs (8 atoms, 245 k-points): 10 s (bands at 11 k-points) and 12 s (bands at 14 k-points) on 4 vCPUs (AMD EPYC).", "The learned potential PET-MAD, relaxations of the shaken end members, with the choice of their supercell (80 atoms): 53 s on 4 vCPUs (AMD EPYC).", "HSE06 single point with band energies, 4 runs (8 atoms, bands at 3 k-points): from 21 s (10 k-points) to 3.5 min (75 k-points) on 16 vCPUs (Intel Xeon), summing to 6.8 min.", "icet and the learned potential PET-MAD, search for a special quasirandom structure, and its relaxation to start DFT from (80 atoms): 67 s on 4 vCPUs (AMD EPYC).", "HSE06 single point with unfolded bands (80 atoms, 1 k-point, bands at 1 k-point): 15 min on 32 vCPUs (AMD EPYC).", "HSE06 single point with unfolded bands (80 atoms, 1 k-point, bands at 1 k-point): 31 min on 60 vCPUs (Intel Xeon).", "r²SCAN+rVV10+SOC single point with band energies (80 atoms, 1 k-point, bands at 1 k-point): 70 s on 16 vCPUs (AMD EPYC).", "Together these used 43 vCPU-hours.", "Of these, the runs added for a random alloy's supercell (methods run: r²SCAN+rVV10, a learned potential, HSE06, r²SCAN+rVV10+SOC) used 42 vCPU-hours.", "A calculation may also rest on runs that weren't added for it.", "Its runs, timed or not, include those on its pure end members."]}}